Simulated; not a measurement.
{"formula": "In8Ga5Sn", "space_group": "I-4", "property": "orbital make-up of the electronic states", "method": {"name": "r²SCAN, with Löwdin's projections of the states", "program": "our DFT code", "known_error": "In our tests on 61 crystals, our DFT code and VASP agreed within 0.05 eV on a centre and 1 point on a share nine times in ten, but another choice of orbitals often changes a share by 10 to 60% of itself, and typically moves a centre by 0.1 eV, or by 0.3 for an early metal's d and 0.7 for a metal's p."}, "notes": ["Our DFT code projects the states on free atoms' orbitals, made orthogonal by Löwdin's method, and our own script averages over energy, so counts and shares are approximate.", "A shell's centre is the mean energy of the middle 80% of its filled states, over all its element's atoms, and its marks are the means around their 10% and 90% points. Its count includes its share of the bonds, so a formally empty shell has one too.", "Energies are from the Fermi level, and states are counted down to −17 eV. A shell may have gaps between its marks, so its centre is a mean and needn't be a level. Weight in a distant band can pull a mark far out, and the centre too.", "Densities of states are of both spins, and are converged to about 5%, except beside narrow peaks and in dips. Those at the Fermi level are averaged over about 0.1 eV, so beside a steep edge they take in its tail.", "The rest of the states lies in shells that aren't named, such as most elements' outer s, or in no orbital, as between the atoms.", "These states are calculated without spin–orbit coupling, which would split In 5p and Sn 5p.", "The remaining notes are on the crystal's structure and ground state.", "r²SCAN puts grey tin, the reference for Sn, about 0.1 eV per atom too far below white tin, the metal (against the real difference in Mehl et al., arXiv:2010.07168). So a metal's formation energy can be about 0.1 eV too high for each Sn atom, as our fit to measured intermetallics also finds, with a wide scatter. That changes its energy above the hull only where elemental Sn is a competing phase."], "values": {"filled_shells": {"In 5s": {"electrons_per_atom": 1.2, "centre_eV": -4.72, "lower_mark_eV": -8.9, "upper_mark_eV": -1.1}, "In 5p": {"electrons_per_atom": 1.7, "centre_eV": -3.96, "lower_mark_eV": -8.5, "upper_mark_eV": -0.6}, "Ga 4s": {"electrons_per_atom": 1.3, "centre_eV": -5.46, "lower_mark_eV": -9.0, "upper_mark_eV": -1.4}, "Ga 4p": {"electrons_per_atom": 1.9, "centre_eV": -3.41, "lower_mark_eV": -7.9, "upper_mark_eV": -0.5}, "Sn 5s": {"electrons_per_atom": 1.5, "centre_eV": -6.75, "lower_mark_eV": -9.7, "upper_mark_eV": -2.0}, "Sn 5p": {"electrons_per_atom": 2.4, "centre_eV": -3.04, "lower_mark_eV": -7.1, "upper_mark_eV": -0.5}}, "states_at_the_fermi_level_per_eV_per_atom": 0.42, "mean_states_per_eV_per_atom_in_ranges_from_the_fermi_level": {"−1.5 to 0 eV": 0.41, "−0.3 to 0 eV": 0.4, "0 to 0.3 eV": 0.48, "0 to 1.5 eV": 0.49}, "shares_at_the_fermi_level_percent": {"In 5p": 34, "Ga 4p": 31, "In 5s": 16, "Sn 5p": 8, "Ga 4s": 6, "Sn 5s": 1, "the rest": 2}, "states_at_the_fermi_level_per_eV_per_atom_of_its_element": {"In 5s": 0.12, "In 5p": 0.25, "Ga 4s": 0.076, "Ga 4p": 0.37, "Sn 5s": 0.064, "Sn 5p": 0.48}}, "structure": {"cell": {"a": 8.776, "c": 8.821}, "sites": [["In", "8g", 0.0776, 0.325, 0.9412], ["In", "8g", 0.0838, 0.1606, 0.2946], ["Ga", "2a", 0, 0, 0], ["Ga", "8g", 0.1324, 0.2478, 0.6158], ["Sn", "2c", 0, 0.5, 0.25]], "relaxed_in": "r²SCAN", "starting_structure": "a calculated one from the Alexandria database"}, "ground_state": {"method": "r²SCAN", "program": "our DFT code", "energy_above_hull_meV_per_atom": 109, "magnetic_order": "none"}, "notes_on_the_results": {"notes": ["Within 1.5 eV of the Fermi level the density of states, per eV and atom and averaged over about 0.1 eV, is highest (0.60) at +0.55 eV. It stays above half of that from −2.63 to +1.33 eV, which reaches beyond those 1.5 eV. Within 1.5 eV of the Fermi level it is lowest (0.30) at +1.35 eV."]}, "run_times": {"this_property": ["Our DFT code, r²SCAN single point with density of states (14 atoms, 6×6×6 k-mesh, 11×11×11 k-mesh for the density of states): 2.5 min on 16 vCPUs (Intel Xeon)."]}}